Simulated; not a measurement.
{"formula": "CuInHfSe3", "space_group": "Cmcm", "property": "effective masses", "method": {"name": "r²SCAN without spin–orbit coupling or phonons, as the bare bands' conductivity masses, averaged over each edge's carriers at 300 K", "program": "The DFT code and BoltzTraP2 26.3.1", "known_error": "In our tests against HSE06 with spin–orbit coupling, r²SCAN's mean masses were 8% off for the electrons of 12 semiconductors and 13% off for the holes of nine, which were mostly too light."}, "notes": ["A carrier's mass is the harmonic mean over directions.", "The distance to the next band is the least at one k-point, among the states within 0.1 eV of the edge.", "Spin–orbit coupling on its heavy atoms can change the masses markedly.", "Coordinates of k are in the reciprocal axes of the conventional cell.", "The remaining notes are on the crystal's structure and ground state.", "r²SCAN puts Cu's and Ag's filled d levels too high, so such a compound's gap is typically 0.6 to 1.1 eV too narrow, and can close."], "caution": "Some of these results are doubtful; see the notes after them.", "values": {"electron_mass_mₑ": 0.59, "electron_masses_by_direction_mₑ": {"along a": 0.24, "along c": 1.6, "along b": 3.8}, "electron_density_of_states_mass_mₑ": 1.1, "effective_density_of_conduction_states_at_300_K_per_cm3": 2.8e+19, "conduction_bottom_at": "Γ", "distance_to_the_next_conduction_band_eV": 0.0, "hole_mass_mₑ": 0.67, "hole_masses_by_direction_mₑ": {"along a": 0.44, "along c": 0.66, "along b": 1.4}, "hole_density_of_states_mass_mₑ": 1.5, "effective_density_of_valence_states_at_300_K_per_cm3": 4.8e+19, "valence_top_at": "Γ", "distance_to_the_next_valence_band_eV": 0.0}, "structure": {"cell": {"a": 3.826, "b": 14.474, "c": 10.104}, "sites": [["Cu", "4c", 0, 0.4624, 0.25], ["In", "4c", 0, 0.747, 0.25], ["Hf", "4a", 0, 0, 0], ["Se", "4c", 0, 0.0669, 0.25], ["Se", "8f", 0, 0.3731, 0.0497]], "relaxed_in": "r²SCAN", "starting_structure": "a calculated one from the Open Quantum Materials Database"}, "ground_state": {"method": "r²SCAN", "program": "dft", "energy_above_hull_meV_per_atom": 74, "magnetic_order": "none"}, "notes_on_the_results": {"notes": ["With spin–orbit coupling the valence top is at the zone-boundary point k = (0, 1, 0), so the holes' masses may differ from these."]}, "run_times": {"this_property": ["r²SCAN single point with band energies (12 atoms, 96 k-points, bands at 48 k-points): 27 s on 4 vCPUs (AMD EPYC).", "r²SCAN single point with band energies, 5 runs (12 atoms, 96 k-points): from 23 s (bands at 187 k-points) to 34 s (bands at 320 k-points) on 16 vCPUs (AMD EPYC), summing to 2.4 min.", "BoltzTraP2, band interpolation and Boltzmann transport (12 atoms, 6 bands, 711 irreducible k-points): 23 s on 4 vCPUs (AMD EPYC).", "Together these used 42 vCPU-minutes."]}}